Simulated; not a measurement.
{"formula": "Ba2Pt6SiP", "space_group": "R-3m", "property": "electric field gradients and quadrupole couplings", "method": {"name": "r²SCAN", "program": "dft", "known_error": "In our tests on 74 crystals, 83 quadrupole couplings of various elements lay typically 10% from the measured ones, and within 25% four times in five, though small ones can be far off."}, "notes": ["The gradients are for atoms at rest. Vzz is the tensor's principal value of largest size. A coupling is the size of eQVzz/h, for the isotope's tabulated quadrupole moment Q (Stone, IAEA, INDC(NDS)-0833, 2021).", "Spin–orbit coupling is left out, which can move the gradients at and beside Pt. In our tests it moved some heavy elements' by next to nothing, and Bi's in Bi₂Se₃ by over half."], "caution": "Some of these results are doubtful; see the notes after them.", "structure": {"cell": {"a": 6.562, "c": 16.505}, "sites": [["Ba", "6c", 0, 0, 0.2901], ["Pt", "18h", 0.1387, 0.8613, 0.1139], ["Si", "3a", 0, 0, 0], ["P", "3b", 0, 0, 0.5]], "relaxed_in": "r²SCAN", "starting_structure": "a calculated one from the Alexandria database"}, "values": {"sites": {"Ba": {"Vzz_1e21_V_per_m2": -6.66, "asymmetry": 0.0, "Vzz_axis": "along c (towards a neighbouring P)", "isotope": "137Ba", "quadrupole_coupling_size_MHz": 38.0, "highest_NQR_line_MHz": 19.0}, "Pt": {"Vzz_1e21_V_per_m2": null}, "Si": {"Vzz_1e21_V_per_m2": -3.98, "asymmetry": 0.0}, "P": {"Vzz_1e21_V_per_m2": -0.34, "asymmetry": 0.0}}}, "ground_state": {"method": "r²SCAN", "program": "dft", "energy_above_hull_meV_per_atom": 15, "magnetic_order": "none"}, "notes_on_the_results": {"notes": ["In 10²¹ V/m², Vzz comes out as +19.8 (asymmetry 0.98) at Pt. That isn't given as a value, since it's what is left of large parts that cancel, on which our codes have disagreed.", "At Si and P, a coarser mesh of k-points may change the gradient by up to a quarter, or by 0.04 × 10²¹ V/m² where it is small.", "Where the asymmetry is near 1, Vzz's sign and axis say little."]}, "run_times": {"this_property": ["r²SCAN single point with electric field gradients, 2 runs (10 atoms): 11 s (1,024 k-points) and 15 s (2,000 k-points) on 16 vCPUs (AMD EPYC)."]}}